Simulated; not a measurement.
{"formula": "LiBiMgBr6", "space_group": "P-31c", "property": "electric field gradients and quadrupole couplings", "method": {"name": "r²SCAN+rVV10", "program": "dft", "known_error": "In our tests on 74 crystals, 83 quadrupole couplings of various elements lay typically 10% from the measured ones, and within 25% four times in five, though small ones can be far off."}, "notes": ["The gradients are for atoms at rest. Vzz is the tensor's principal value of largest size. A coupling is the size of eQVzz/h, for the isotope's tabulated quadrupole moment Q (Stone, IAEA, INDC(NDS)-0833, 2021, and for Bi arXiv:2503.19488). The gradients are calculated with harder PAW data than usual, which can change the gradients at elements other than Bi by about a tenth.", "Spin–orbit coupling is left out, which can move the gradients at and beside Bi. In our tests it moved some heavy elements' by next to nothing, and Bi's in Bi₂Se₃ by over half.", "The remaining notes are on the crystal's structure and ground state.", "Without spin–orbit coupling, the gap in r²SCAN+rVV10 of a compound of Pb, Bi or Po can be far wider than the real one, as it is in PbTe and Bi₂Te₃.", "With spin–orbit coupling a gap in r²SCAN+rVV10 is usually too narrow, so it needn't be nearer the real one than the gap without."], "values": {"sites": {"Li": {"Vzz_1e21_V_per_m2": -0.01, "asymmetry": 0.0, "isotope": "7Li", "quadrupole_coupling_size_MHz": 0.0095, "highest_NQR_line_MHz": 0.0047}, "Bi": {"Vzz_1e21_V_per_m2": 2.23, "asymmetry": 0.0, "Vzz_axis": "along c", "isotope": "209Bi", "quadrupole_coupling_size_MHz": 22.7, "highest_NQR_line_MHz": 3.79}, "Mg": {"Vzz_1e21_V_per_m2": -0.044, "asymmetry": 0.0, "isotope": "25Mg", "quadrupole_coupling_size_MHz": 0.212, "highest_NQR_line_MHz": 0.064}, "Br": {"Vzz_1e21_V_per_m2": -21.4, "asymmetry": 0.74, "isotope": "79Br", "quadrupole_coupling_size_MHz": 160, "highest_NQR_line_MHz": 86.8}}}, "structure": {"cell": {"a": 6.893, "c": 12.383}, "sites": [["Li", "2b", 0, 0, 0], ["Bi", "2c", "1/3", "2/3", 0.25], ["Mg", "2d", "2/3", "1/3", 0.25], ["Br", "12i", 0.0219, 0.3494, 0.6234]], "relaxed_in": "r²SCAN+rVV10", "starting_structure": "a calculated one from the Alexandria database"}, "ground_state": {"method": "r²SCAN+rVV10", "program": "dft", "energy_above_hull_meV_per_atom": 24, "magnetic_order": "none"}, "notes_on_the_results": {"notes": ["By Löwdin's projections, Bi's p orbital along the axis of Vzz holds 0.66 electrons, and the two across it 0.67 each on average. These counts move charge from anions to cations, so they compare only between sites with like neighbours, and to about 0.03 electron. In our tests an imbalance of under 0.2 electron followed the gradient poorly."]}, "run_times": {"this_property": ["r²SCAN+rVV10 single point with electric field gradients (18 atoms, 75 k-points, 800 eV cutoff): 2.9 min on 4 vCPUs (Intel Xeon).", "r²SCAN+rVV10 single point (18 atoms, 75 k-points): 75 s on 4 vCPUs (Intel Xeon).", "Together these used 16 vCPU-minutes."]}}